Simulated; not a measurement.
{"formula": "C13H17BrN2O", "space_group": "P2_1", "property": "Bader charges", "method": {"name": "r²SCAN+rVV10, with Bader's analysis of the density", "program": "our DFT code", "known_error": "In our tests on over 100 crystals, our DFT code's and VASP's mean charges of an element differed by 0.01 e in the median, and by about 0.3 e at most, in perchlorates, where our DFT code's match a calculation with all the electrons."}, "notes": ["Sites are numbered by element in the order of the structure's list, and are given only where an element's atoms differ by 0.05 e or more.", "A Bader charge is not an oxidation state: in a salt it's usually smaller, and in an alloy it also counts how the atoms share the space.", "Our own script averages the atoms' charges, and gives any maximum of the density on a bond between two like atoms of a non-metal or metalloid to those atoms.", "The remaining notes are on the crystal's structure and ground state.", "In a crystal of molecules, the gap in r²SCAN+rVV10 was typically 35 to 45% narrower than by G₀W₀ in our tests."], "structure": {"cell": {"a": 6.996, "b": 8.413, "c": 11.037, "beta": 102.17}, "sites": [["C", "2a", 0.0384, 0, 0.1442], ["C", "2a", 0.2127, 0.1034, 0.805], ["C", "2a", 0.2672, 0.7348, 0.5405], ["C", "2a", 0.2284, 0.9453, 0.8442], ["C", "2a", 0.2602, 1.0012, 0.1629], ["C", "2a", 0.2769, 0.9172, 0.5521], ["C", "2a", 0.3222, 0.8436, 0.3601], ["C", "2a", 0.3609, 0.8567, 0.2312], ["C", "2a", 0.3819, 0.1883, 0.8035], ["C", "2a", 0.4169, 0.4591, 0.1176], ["C", "2a", 0.4112, 0.8746, 0.8822], ["C", "2a", 0.4143, 0.3543, 0.7623], ["C", "2a", 0.4371, 0.6154, 0.1577], ["H", "2a", 0.0241, 0.5998, 0.9143], ["H", "2a", -0.0086, 0.0111, 0.2322], ["H", "2a", 0.0225, 0.3905, 0.9014], ["H", "2a", 0.0695, 0.1563, 0.7734], ["H", "2a", 0.126, 0.6877, 0.5505], ["H", "2a", 0.0965, 0.8768, 0.8416], ["H", "2a", 0.1383, 0.9678, 0.5636], ["H", "2a", 0.285, 0.5978, 0.3752], ["H", "2a", 0.2742, 0.4043, 0.0914], ["H", "2a", 0.3047, 0.0836, 0.4056], ["H", "2a", 0.3033, 1.005, 0.0735], ["H", "2a", 0.32, 0.1082, 0.2138], ["H", "2a", 0.3842, 0.6775, 0.6072], ["H", "2a", 0.3313, 0.3796, 0.6686], ["H", "2a", 0.3942, 0.9557, 0.6275], ["H", "2a", 0.3772, 0.444, 0.8255], ["H", "2a", 0.4212, 0.7514, 0.9123], ["O", "2a", 0.2831, 0.7124, 0.1659], ["N", "2a", 0.2962, 0.7086, 0.4143], ["N", "2a", 0.3185, 0.9664, 0.4329], ["Br", "2a", 0.2129, 0.3341, 0.3936]], "relaxed_in": "r²SCAN+rVV10", "starting_structure": "a measured one from the Crystallography Open Database"}, "values": {"mean_charges_e": {"C": 0.21, "H": 0.1, "O": -1.12, "N": -1.31, "Br": -0.74}, "charges_of_unlike_sites_e": {"C1": -0.02, "C2": -0.02, "C3": 0.34, "C4": -0.03, "C5": 0.02, "C6": 0.33, "C7": 1.27, "C8": 0.49, "C9": -0.02, "C10": 0.0, "C11": -0.05, "C12": -0.01, "C13": 0.43, "H1": 0.02, "H2": 0.01, "H3": 0.01, "H4": 0.07, "H5": 0.07, "H6": 0.07, "H7": 0.07, "H8": 0.5, "H9": 0.07, "H10": 0.5, "H11": 0.05, "H12": 0.03, "H13": 0.04, "H14": 0.08, "H15": 0.07, "H16": 0.04, "H17": 0.04}, "mean_basin_volumes_Å3": {"C": 9.2, "H": 6.4, "O": 14.3, "N": 13.4, "Br": 40.5}}, "ground_state": {"method": "r²SCAN+rVV10", "program": "our DFT code", "energy_above_hull_meV_per_atom": 158, "magnetic_order": "none"}, "notes_on_the_results": {"notes": ["The basins leave out 2% of the cell, where the density is under 0.001 electrons per bohr³.", "The remaining notes are on the crystal's structure and ground state.", "Its volume ends 7% smaller than in the measured structure from which it began. The calculation leaves out thermal and zero-point expansion."]}, "run_times": {"this_property": ["Our DFT code, r²SCAN+rVV10 single point with Bader charges (68 atoms, 72 k-points): 61 s on 16 vCPUs (Intel Xeon)."]}}